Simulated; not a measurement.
{"formula": "Ag2CuTaTe4", "space_group": "P-42m", "property": "surface energy and band edges", "of": {"face": "(0 0 1)", "termination": "half a plane of Cu, with 2 Te at 1.38 Å beneath it as cut"}, "method": {"name": "r²SCAN+rVV10 on a slab, with HSE06 for the band edges that are marked so", "program": "dft", "known_error": "In our tests on ten faces, ionisation energies were on average 0.4 eV off in HSE06 and 0.8 in r²SCAN, and up to 1.1 and 1.7 too low (MgO), and seven faces' affinities 0.3 and 0.4 eV off on average, and up to 0.9 and 1.2; the surface energy is untested."}, "notes": ["The band edges are the crystal's own, and leave out the face's states in the gap.", "The cut leaves half of one plane on each side, and a face that ends in a whole plane can have very different values.", "The cut breaks 5.0 Cu–Te (2.56 Å) bonds per nm², besides 2.5 Cu–Ta (2.98 Å) contacts, for the two new faces together.", "The slab is bare and stoichiometric. A learned potential (PET-OMat) chose its cut and starting positions, from which r²SCAN+rVV10 relaxed it, with its middle held. A reconstruction may have been missed.", "The values leave out spin–orbit coupling.", "The remaining notes are on the crystal's structure and ground state.", "r²SCAN+rVV10 puts Cu's and Ag's filled d levels too high, so such a compound's gap is typically 0.6 to 1.1 eV too narrow, and can close."], "caution": "Some of these results are doubtful; see the notes after them.", "values": {"surface_energy_J_per_m2": 0.48, "ionisation_energy_eV": 4.58, "electron_affinity_eV": 3.3, "ionisation_energy_hse06_eV": 4.79, "electron_affinity_hse06_eV": 3.04, "gap_at_face_eV": 1.17, "empty_surface_states_below_conduction_bottom_eV": 0.12, "tensile_surface_stress_averaged_over_directions_N_per_m": 0.1, "outer_atoms_move_out_from_slab_middle_A": {"Cu": -0.39}}, "structure": {"cell": {"a": 6.309, "c": 5.967}, "sites": [["Ag", "2e", 0.5, 0, 0], ["Cu", "1b", 0.5, 0.5, 0.5], ["Ta", "1d", 0.5, 0.5, 0], ["Te", "4n", 0.2587, 0.2587, 0.2683]], "relaxed_in": "r²SCAN+rVV10", "starting_structure": "a calculated one, made by putting other elements into a structure from the Materials Project or the Crystallography Open Database and relaxing it with the learned potential PET-OMat", "slab": {"atoms": 64, "thickness_A": 23.9, "surface_cell": {"a": 8.92, "b": 8.92, "gamma": 90.0}}}, "ground_state": {"method": "r²SCAN+rVV10", "program": "dft", "energy_above_hull_meV_per_atom": 0, "magnetic_order": "none"}, "notes_on_the_results": {"notes": ["Another cut of this face, which the learned potential puts about as low or lower, wasn't calculated to the end or failed a check."]}, "run_times": {"this_property": ["The learned potential PET-OMat, first guess at the structure, which DFT may not use (8 atoms): 11 s on 4 vCPUs (AMD EPYC).", "The learned potential PET-OMat, screening and relaxations of candidate slabs, 3 runs (at most 128 atoms): from 61 s (1 face) to 5.0 min (12 faces) on 16 vCPUs (AMD EPYC), summing to 7.8 min.", "r²SCAN+rVV10 single point, 9 runs: from 14 s (8 atoms, 891 k-points) to 1.9 min (24 atoms, 90 k-points, cell with vacuum) on 16 vCPUs, summing to 6.7 min.", "r²SCAN+rVV10 single point, 11 runs: from 11 s (8 atoms, 4×4×4 k-mesh) to 78 s (8 atoms, 990 k-points) on 4 vCPUs, summing to 7.4 min.", "r²SCAN+rVV10 relaxation in a fixed cell, 3 runs (cell with vacuum): from 56 s (24 atoms, 6 k-points, 7 steps) to 1.8 min (48 atoms, 4 k-points, 5 steps) on 4 vCPUs, summing to 4.4 min.", "r²SCAN+rVV10 relaxation in a fixed cell, 3 runs (cell with vacuum): from 38 s (48 atoms, 4 k-points, 4 steps) to 41 s (40 atoms, 6 k-points, 4 steps) on 16 vCPUs (AMD EPYC), summing to 2.0 min.", "r²SCAN+rVV10 single point with band energies, 3 runs (cell with vacuum): from 63 s (48 atoms, 9 k-points, bands at 13 k-points) to 2.3 min (40 atoms, 12 k-points, bands at 29 k-points) on 16 vCPUs (AMD EPYC), summing to 4.5 min.", "r²SCAN+rVV10 single point with band energies, 2 runs (8 atoms, bands at 1 k-point): 10 s (54 k-points) and 10 s (36 k-points) on 4 vCPUs (AMD EPYC).", "HSE06 single point with band energies, 2 runs (8 atoms, 54 k-points): 17 s (bands at 1 k-point) and 21 s (bands at 7 k-points) on 16 vCPUs (AMD EPYC).", "HSE06 single point, 3 runs (cell with vacuum): from 71 s (32 atoms, 4 k-points) to 2.1 min (48 atoms, 4 k-points) on 16 vCPUs, summing to 4.6 min.", "Together these used 7.8 vCPU-hours.", "These runs were for 5 cuts of its faces together."]}}